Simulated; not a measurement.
{"property": "energy of a planar fault", "host": "InP", "host_structure": "zinc-blende", "fault": "intrinsic stacking fault on (1 1 1)", "condition": "10×10²⁰ free holes per cm³", "series": ["The intrinsic stacking fault on (1 1 1) in zinc-blende InP, by free carriers"], "definition": "The energy is the excess over the perfect crystal, for each unit of the fault's area. The carriers have a uniform background of opposite charge in place of dopants, in the neutral crystal's lattice. The smearing weakens their binding, and a deep level can draw only on the carriers of this short cell.", "method": "r²SCAN, with plane waves and PAW, in a periodic cell of 28 atoms with no vacuum, and one fault in its 48 Å. The stacking defines the structure, so none was searched for. The atoms and the cell relaxed along the normal, keeping the threefold symmetry. The plane waves faded out smoothly about a cutoff of 360 eV, with Gaussian smearing of 0.1 eV, and energies are taken to zero width. It was relaxed on 12×12×1 k-points, and its energy is on 24×24×2. The DFT code's search for lower electronic states ran on each final structure, and included magnetic ones. HSE06, PBEsol and LDA repeated it as single points on r²SCAN's structures, at 300, 300 and 300 eV. The structures were scaled by 0.995 for PBEsol and 0.987 for LDA, which brings the pure host to that functional's own volume. HSE06 took the coarser mesh, and its energies add r²SCAN's change from that to the finer one. There is no spin–orbit coupling, and no vibration or temperature. Neighbours are listed out to 3.12 Å, or to 1.22 times the nearest one's distance if that is more.", "known_errors": "Against measured intrinsic, I2 and single Shockley faults in 20 semiconductors, the median error was 10% (6 mJ/m²) in r²SCAN, 11% in HSE06, 18% in PBEsol and 29% in LDA. r²SCAN missed by a factor of 1.7 to 4.6 in ZnO, where it was low, and in GaN, InN, BeO, ZnS and ZnSe, where it was high. Other stackings' energies weren't checked. Cells half as long again moved 14 faults' energies by 1.2 mJ/m² (0.5%) on average, and at most by 9 (2.5%). The effect of strain or of carriers hasn't been checked against measurements.", "fault_energy_mJ_per_m2": {"r2SCAN": 19.8, "HSE06": 16.6, "PBEsol": 19.5, "LDA": 23.0}, "agreement": "The methods agree on the sign. They span 6.4, or 32% of their mean size.", "at_the_fault_r2SCAN": {"energy_for_each_cell_of_the_plane_meV": 18.6, "area_of_that_cell_ang2": 15.11, "on_the_coarser_mesh_mJ_per_m2": 20.2, "expansion_along_the_normal_ang": 0.023, "layers_by_cubic_or_hexagonal_stacking": "cccccchhcccccc", "nearest_inequivalent_atoms": [{"element": "P", "height_ang": -3.85, "stacking": "cubic", "neighbours_ang": "4 In at 2.558", "bader_charge_e": -0.94}, {"element": "In", "height_ang": -2.99, "stacking": "hexagonal", "neighbours_ang": "3 P at 2.559, 1 P at 2.564", "bader_charge_e": 0.99}, {"element": "P", "height_ang": -0.43, "stacking": "hexagonal", "neighbours_ang": "4 In at 2.561", "bader_charge_e": -0.94}, {"element": "In", "height_ang": 0.43, "stacking": "hexagonal", "neighbours_ang": "4 P at 2.561", "bader_charge_e": 0.99}, {"element": "P", "height_ang": 2.99, "stacking": "hexagonal", "neighbours_ang": "3 In at 2.558, 1 In at 2.564", "bader_charge_e": -0.94}, {"element": "In", "height_ang": 3.85, "stacking": "cubic", "neighbours_ang": "4 P at 2.558", "bader_charge_e": 0.99}]}, "perfect_crystal_r2SCAN": {"space_group": "F-43m (216)", "unstrained_cell_to_which_the_indices_refer": {"a_ang": 5.907, "b_ang": 5.907, "c_ang": 5.907, "alpha": 90.0, "beta": 90.0, "gamma": 90.0}, "bulk_modulus_at_fixed_shape_and_sites_GPa": 68, "unstrained_gap_eV": 1.03, "atoms": [{"element": "P", "neighbours_ang": "4 In at 2.558", "bader_charge_e": -0.94}, {"element": "In", "neighbours_ang": "4 P at 2.558", "bader_charge_e": 0.99}]}, "structure_r2SCAN": {"space_group": "P3m1 (156)", "cell_ang": [[4.177, 0.0, 0.0], [2.088, 3.617, 0.0], [0.0, 0.0, 47.768]], "atoms_ang": ["In 0.000 0.000 -0.012", "P 0.000 0.000 2.546", "In 4.177 2.411 3.399", "P 4.177 2.411 5.956", "In 2.088 1.206 6.809", "P 2.088 1.206 9.367", "In 0.000 0.000 10.219", "P 0.000 0.000 12.777", "In 4.177 2.411 13.630", "P 4.177 2.411 16.187", "In 2.088 1.206 17.040", "P 2.088 1.206 19.597", "In 0.000 0.000 20.455", "P 0.000 0.000 23.019", "In 2.088 1.206 23.877", "P 2.088 1.206 26.441", "In 0.000 0.000 27.294", "P 0.000 0.000 29.851", "In 4.177 2.411 30.704", "P 4.177 2.411 33.262", "In 2.088 1.206 34.115", "P 2.088 1.206 36.673", "In 0.000 0.000 37.525", "P 0.000 0.000 40.083", "In 4.177 2.411 40.935", "P 4.177 2.411 43.493", "In 2.088 1.206 44.346", "P 2.088 1.206 46.904"]}, "notes_on_the_results": {"doubts": ["In HSE06 the DFT code warned of excitonic_instability. That is a numerical caution on a cell with little or no gap, and not a finding."]}, "run_times": ["r²SCAN relaxation of the perfect crystal, in the DFT code (2 atoms): 7 s on 8 vCPUs (AMD EPYC).", "r²SCAN relaxation of a fault, with single points of it and of the perfect crystal, in the DFT code (28 atoms): 325 s on 16 vCPUs (AMD EPYC).", "HSE06 single points on r²SCAN's structures, in the DFT code (28 atoms): 811 s on 16 vCPUs (Intel Xeon).", "PBEsol search for the perfect crystal's volume, in the DFT code (2 atoms): 4 s on 8 vCPUs (AMD EPYC).", "PBEsol single points on r²SCAN's structures, in the DFT code (28 atoms): 351 s on 16 vCPUs (Intel Xeon).", "LDA search for the perfect crystal's volume, in the DFT code (2 atoms): 4 s on 8 vCPUs (AMD EPYC).", "LDA single points on r²SCAN's structures, in the DFT code (28 atoms): 129 s on 16 vCPUs (AMD EPYC)."]}